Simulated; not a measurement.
{"formula": "Al2CO", "space_group": "P-4m2", "property": "infrared spectrum", "method": {"name": "r²SCAN, from the harmonic vibrations at Γ and the Born charges", "program": "dft", "known_error": "In our tests of r²SCAN on 200 measured infrared and Raman lines of 41 crystals, half of the frequencies were within 1.6% and nine in ten within 7%, soft ones worst, but no intensity was compared with a measurement."}, "notes": ["By symmetry, the optical modes are A1, seen in Raman spectra alone; and 2B2 + 3E, seen in both Raman and infrared spectra.", "Only a few kinds of bond are examined in naming a mode's motion, so it may also stretch others.", "The lines are at their harmonic, transverse frequencies. Stability away from Γ wasn't calculated. Intensities are areas, averaged over directions and for a mole of the formula as it's written. A relative one has the largest as 100, and is null where symmetry forbids the line. Brackets give the direction of the field that is absorbed. Only the main shares of the kinetic energy are given.", "The remaining notes are on the crystal's structure and ground state.", "The gap in r²SCAN is typically 20 to 30% too narrow, by our tests."], "structure": {"cell": {"a": 3.274, "c": 4.141}, "sites": [["Al", "2g", 0, 0.5, 0.2393], ["C", "1a", 0, 0, 0], ["O", "1c", 0.5, 0.5, 0.5]], "relaxed_in": "r²SCAN", "starting_structure": "a calculated one from the Open Quantum Materials Database"}, "values": {"infrared_active_lines": 5, "strongest_line_cm-1": 812, "its_intensity_km_per_mol": 1681, "total_intensity_km_per_mol": 4384, "highest_polar_longitudinal_frequency_cm-1": 956, "lines": [{"frequency_cm-1": 308, "symmetry": "E (⊥ c)", "relative_intensity": 15, "raman_active": true, "kinetic_energy": "Al 91%"}, {"frequency_cm-1": 438, "symmetry": "E (⊥ c)", "relative_intensity": 59, "raman_active": true, "kinetic_energy": "O 80%, Al 17%", "motion": "stretches Al–O"}, {"frequency_cm-1": 485, "symmetry": "B2 (∥ c)", "relative_intensity": 54, "raman_active": true, "kinetic_energy": "O 75%, Al 25%", "motion": "stretches Al–O"}, {"frequency_cm-1": 498, "symmetry": "A1", "relative_intensity": null, "raman_active": true, "kinetic_energy": "Al 100%"}, {"frequency_cm-1": 697, "symmetry": "B2 (∥ c)", "relative_intensity": 33, "raman_active": true, "kinetic_energy": "C 85%", "motion": "stretches Al–C"}, {"frequency_cm-1": 812, "symmetry": "E (⊥ c)", "relative_intensity": 100, "raman_active": true, "kinetic_energy": "C 74%, Al 26%", "motion": "stretches Al–C"}]}, "ground_state": {"method": "r²SCAN", "program": "dft", "energy_above_hull_meV_per_atom": 100, "magnetic_order": "none"}, "notes_on_the_results": {"notes": ["The Born charges, as means over directions and each element's atoms, are 2.60 for Al, −2.69 for C and −2.51 for O.", "The remaining notes are on the crystal's structure and ground state.", "Another structure of this formula, one from the Materials Project in space group Pna2_1, lies 19 meV per atom below the crystal."]}, "run_times": {"this_property": ["r²SCAN DFPT Γ-point phonons, permittivity and Born charges with their ground state (4 atoms, 320 k-points, further k-points of its own for the field's response): 22 s on 4 vCPUs (Intel Xeon)."]}}